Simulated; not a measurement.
{"formula": "CaScGa", "space_group": "Pnma", "property": "orbital make-up of the electronic states", "method": {"name": "r²SCAN, with Löwdin's projections of the states", "program": "our DFT code", "known_error": "In our tests on 61 crystals, our DFT code and VASP agreed within 0.05 eV on a centre and 1 point on a share nine times in ten, but another choice of orbitals often changes a share by 10 to 60% of itself, and typically moves a centre by 0.1 eV, or by 0.3 for an early metal's d and 0.7 for a metal's p."}, "notes": ["Our DFT code projects the states on free atoms' orbitals, made orthogonal by Löwdin's method, and our own script averages over energy, so counts and shares are approximate.", "A shell's centre is the mean energy of the middle 80% of its filled states, over all its element's atoms, and its marks are the means around their 10% and 90% points. Its count includes its share of the bonds, so a formally empty shell has one too.", "Energies are from the valence-band top, and states are counted down to −17 eV. A shell may have gaps between its marks, so its centre is a mean and needn't be a level. Weight in a distant band can pull a mark far out, and the centre too.", "The shares of the highest filled and the lowest empty state are means over any states that are degenerate with them. Those within 0.3 eV can differ, since a flatter band nearby can outweigh that state.", "The rest of the states lies in shells that aren't named, such as most elements' outer s, or in no orbital, as between the atoms. Most metals' empty p shells aren't projected on, so their neighbours' counts and shares take in part of that weight.", "The empty d shell of Ca is projected on for the shares, and not for the counts.", "The d shells of Ca and Sc are wide enough to take in part of the neighbours' states, so their weight in the filled states can be too high.", "The remaining notes are on the crystal's structure and ground state.", "In an intermetallic compound, boride, carbide or silicide of a transition metal, the gap in r²SCAN can be too wide as well as too narrow."], "structure": {"cell": {"a": 7.675, "b": 4.739, "c": 8.21}, "sites": [["Ca", "4c", 0.0169, 0.25, 0.1831], ["Sc", "4c", 0.1511, 0.25, 0.5801], ["Ga", "4c", 0.2866, 0.25, 0.9026]], "relaxed_in": "r²SCAN", "starting_structure": "a calculated one from the Alexandria database"}, "values": {"filled_shells": {"Sc 3d": {"electrons_per_atom": 1.7, "centre_eV": -1.03, "lower_mark_eV": -3.9, "upper_mark_eV": -0.2}, "Ga 4s": {"electrons_per_atom": 1.4, "centre_eV": -5.88, "lower_mark_eV": -6.6, "upper_mark_eV": -4.3}, "Ga 4p": {"electrons_per_atom": 3.4, "centre_eV": -1.16, "lower_mark_eV": -2.5, "upper_mark_eV": -0.2}}, "shares_within_0.3_eV_of_the_valence_band_top_percent": {"Ga 4p": 50, "Sc 3d": 30, "Ca 3d": 16, "the rest": 4}, "shares_within_0.3_eV_of_the_conduction_band_bottom_percent": {"Sc 3d": 58, "Ca 3d": 22, "Ga 4p": 7, "Ga 4s": 1, "the rest": 12}, "shares_of_the_highest_filled_state_percent": {"Ga 4p": 48, "Sc 3d": 41, "Ca 3d": 7, "the rest": 4}, "shares_of_the_lowest_empty_state_percent": {"Sc 3d": 43, "Ca 3d": 34, "Ga 4p": 7, "Ga 4s": 1, "the rest": 15}}, "ground_state": {"method": "r²SCAN", "program": "our DFT code", "energy_above_hull_meV_per_atom": 32, "magnetic_order": "none"}, "run_times": {"this_property": ["Our DFT code, r²SCAN single point with density of states, 2 runs (12 atoms, 96 k-points, 672-point k-mesh for the density of states): 31 to 32 s each on 16 vCPUs (AMD EPYC).", "Of these, the runs added for the analysis of the shells (methods run: r²SCAN) used 8.3 vCPU-minutes.", "Of these, the runs added for the analysis of the band edges (methods run: r²SCAN) used 8.5 vCPU-minutes.", "A calculation may also rest on runs that weren't added for it."]}}